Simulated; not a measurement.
{"formula": "Ti2Br3Cl3", "space_group": "Pm", "property": "relaxed structure and formation energy", "method": {"name": "r²SCAN+U+rVV10 (U = 1.4 eV on Ti)", "program": "dft", "known_error": "On oxides and halides with a U in our tests, it missed measured formation enthalpies by 0.03 eV per atom and volumes by 2% on average. Its competing phases and elements may have used any of our builds. Put on one zero, their energies agreed within 0.13 meV per atom in nine of ten, but about one magnetic run in fifty ended in another state."}, "notes": ["A learned potential took the relaxation's first steps, and DFT finished it. No distortion of lower symmetry was looked for, except any that an order of spins or orbitals brings, so the crystal may be unstable against one.", "The hull is built from a list of measured and predicted phases of these elements, in the same method. Most of those were relaxed by a learned potential and then loosely by DFT, which in a few left the potential's cell as it was.", "The energies of the metals with a U, and of O₂, F₂ and Cl₂, each have a shift that is fitted to measured formation enthalpies.", "A label such as Br1 counts that element's sites, in the structure's order.", "The formation energy is relative to Ti's fitted energy, solid Br₂ and Cl₂'s fitted energy.", "Our list of phases has no other structure of this formula, so none was compared.", "Its gap is called direct or indirect in the zone of the magnetic cell, which is twice as large as the crystal's primitive cell and folds its bands.", "In our tests on five chlorides and bromides, the gap in r²SCAN with a U was up to 1.5 eV too narrow.", "r²SCAN+U+rVV10 can choose the wrong magnetic order, or give one to a crystal that really has none.", "A U can give moments to a compound with one d electron that really has none, as it does the metal SrVO₃, and VO₂, whose ions really pair."], "caution": "Some of these results are doubtful; see the notes after them.", "structure": {"cell": {"a": 6.317, "b": 6.028, "c": 6.444, "beta": 118.72}, "sites": [["Ti", "2c", 0, 0.2516, 0], ["Br", "1a", 0.0134, 0, 0.6836], ["Br", "1a", 0.3256, 0, 0.3173], ["Br", "1b", 0.6725, 0.5, 0.6811], ["Cl", "1a", 0.7027, 0, 0.0064], ["Cl", "1b", 0.3009, 0.5, -0.0026], ["Cl", "1b", 0.9877, 0.5, 0.2925]], "relaxed_in": "r²SCAN+U+rVV10 (U = 1.4 eV on Ti)", "before_relaxation": {"source": "a calculated one from the Open Quantum Materials Database", "space_group": "Pm", "cell": {"a": 6.792, "b": 5.82, "c": 6.852, "beta": 119.05}, "sites": [["Ti", "2c", 0, 0.264, 0], ["Br", "1a", 0.0129, 0, 0.7037], ["Br", "1a", 0.302, 0, 0.3021], ["Br", "1b", 0.6839, 0.5, 0.6972], ["Cl", "1a", 0.7293, 0, 0.0138], ["Cl", "1b", 0.2911, 0.5, 0.006], ["Cl", "1b", 0.9929, 0.5, 0.2834]]}}, "values": {"formation_energy_eV_per_atom": -1.637, "energy_above_hull_meV_per_atom": 28, "band_gap_eV": 1.59, "gap_is_direct": true, "least_direct_gap_eV": 1.59, "density_g_per_cm3": 3.41, "volume_Å3_per_atom": 26.9, "magnetic_order": "antiferromagnetic", "kind_of_order_is_decided_in_this_method": true, "net_moment_μB_per_formula_unit": 0.0, "dimensions_of_bonding": 1, "is_polar": true, "nearest_neighbours_Å": {"Ti–Cl": 2.43, "Ti–Br": 2.58}, "neighbours": {"Ti": "3 Cl (2 at 2.43 and 1 at 2.44 Å), 3 Br at 2.58 Å and 2 Ti at 2.99 and 3.03 Å [TiCl₃Br₃ octahedron, angles 87 to 93°]", "Br1, Br2 and Br3": "2 Ti at 2.58 Å (71 to 72° apart)", "Cl1, Cl2 and Cl3": "2 Ti at 2.43 to 2.44 Å (76 to 77° apart)"}, "lowest_mixture_of_other_formulas": [{"formula": "TiBr3", "space_group": "P-1", "share_of_atoms": 0.5, "formation_energy_eV_per_atom": -1.432, "structure_is_from": "the Materials Project"}, {"formula": "TiCl3", "space_group": "P-1", "share_of_atoms": 0.5, "formation_energy_eV_per_atom": -1.898, "structure_is_from": "the Materials Project"}], "energy_above_that_mixture_meV_per_atom": 28}, "notes_on_the_results": {"notes": ["Through its 3 Br and 3 Cl, Ti shares faces with 2 Ti.", "The strongest bonds, judged by their lengths, form chains, and the shortest contact between those is Br–Br at 3.73 Å.", "Occupations of the d shells' natural orbitals, out of 1 for each spin, with U = 1.4 eV on Ti: Ti, majority 0.94, 0.28, 0.27, 0.11, 0.10 and minority 0.25, 0.24, 0.12, 0.09 × 2.", "The electrons with a U may settle in several states, and this is the lowest that a search found in this cell."]}, "run_times": {"relaxation_and_ground_state": ["The learned potential PET-MAD, first guess at the structure, which DFT may not use (8 atoms): 9 s on 4 vCPUs (Intel Xeon).", "r²SCAN+U+rVV10 single point, 5 runs (spin-polarised): from 53 s (16 atoms, 18 k-points, light settings) to 9.4 min (8 atoms, 48 k-points) on 4 vCPUs (Intel Xeon), summing to 15 min.", "r²SCAN+U+rVV10 single point, 8 runs (16 atoms, spin-polarised, light settings): from 38 s (48 k-points) to 2.0 min (60 k-points) on 16 vCPUs (Intel Xeon), summing to 10 min.", "r²SCAN+U+rVV10 search for the lowest filling of the orbitals, 5 runs (spin-polarised, light settings): from 38 s (16 atoms, 8 k-points) to 6.1 min (8 atoms, 20 k-points) on 4 vCPUs, summing to 17 min.", "r²SCAN+U+rVV10 relaxation (8 atoms, 90 k-points, spin-polarised, 10 steps): 6.4 min on 16 vCPUs (Intel Xeon).", "r²SCAN+U+rVV10 single point, 30 runs: from 7 s (16 atoms, 48 k-points, spin-polarised, light settings) to 32 s (16 atoms, 72 k-points, spin-polarised, light settings) on 16 vCPUs (Intel Xeon), summing to 8.6 min.", "r²SCAN+U+rVV10 single point, 12 runs: from 5 s (8 atoms, 96 k-points, light settings) to 35 s (8 atoms, 48 k-points, spin-polarised) on 4 vCPUs, summing to 3.9 min.", "r²SCAN+U+rVV10 relaxation, 22 runs: from 8 s (8 atoms, 192 k-points, 5 steps) to 11 min (32 atoms, 60 k-points, spin-polarised, 8 steps) on 16 vCPUs, summing to 32 min.", "r²SCAN+U+rVV10 single point with band energies, 2 runs (16 atoms, 120 k-points, spin-polarised): 25 s (bands at 11 k-points) and 35 s (bands at 47 k-points) on 16 vCPUs (Intel Xeon).", "Together these used 18 vCPU-hours."]}}